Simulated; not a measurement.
{"formula": "Ru2MnAl", "space_group": "P4/mmm", "property": "magnetic ground state among collinear orders", "method": {"name": "r²SCAN", "program": "dft", "known_error": "On metals of V to Ni other than oxides and halides in our tests, it told rightly whether a magnet has a net moment or is an antiferromagnet in 82 of 96, made strong magnets' net moments 14% too large on average, and gave moments to 13 of 22 that have no magnetic order. Its competing phases and elements may have used any of our builds. Put on one zero, their energies agreed within 0.13 meV per atom in nine of ten, but about one magnetic run in fifty ended in another state."}, "notes": ["The moments are spins alone, and a site's is that within a sphere whose radius is about 0.4 of its atom's shortest bond.", "Plain r²SCAN's moments in the antiferromagnetic metals that we tested were about right where the measured ones are large, but 1 to 2 μB too high where those are about 2 μB or less. Plain r²SCAN also gives moments, small or large, to many metals that have no magnetic order."], "caution": "Some of these results are doubtful; see the notes after them.", "values": {"magnetic_order": "antiferromagnetic", "kind_of_order_is_decided_in_this_method": true, "net_moment_μB_per_formula_unit": 0.0, "site_moments_μB": {"Ru": [0.11, -0.11, 0.0], "Mn": [3.13, -3.13]}, "list_of_orders": [{"order": "the ground state's order (spins opposed in 1/4 of the Mn–Mn pairs at 2.98 Å, half at 4.21 Å, half at 5.95 Å and all at 5.97 Å)", "energy_meV_per_magnetic_atom": -36}, {"order": "spins opposed in none of the Mn–Mn pairs at 2.98 Å, none at 4.21 Å, none at 5.95 Å and all at 5.97 Å", "energy_meV_per_magnetic_atom": -24}, {"order": "spins opposed in half of the Mn–Mn pairs at 2.98 Å, all at 4.21 Å, none at 5.95 Å and all at 5.97 Å", "energy_meV_per_magnetic_atom": -12.5}, {"order": "spins opposed in half of the Mn–Mn pairs at 2.98 Å, half at 4.21 Å, all at 5.95 Å and all at 5.97 Å", "energy_meV_per_magnetic_atom": -4.0}, {"order": "parallel spins", "energy_meV_per_magnetic_atom": 0}, {"order": "spins opposed in all of the Mn–Mn pairs at 2.98 Å, none at 4.21 Å, none at 5.95 Å and all at 5.97 Å", "energy_meV_per_magnetic_atom": 42}]}, "structure": {"cell": {"a": 2.968, "c": 5.996}, "sites": [["Ru", "2g", 0, 0, 0.2478], ["Mn", "1c", 0.5, 0.5, 0], ["Al", "1d", 0.5, 0.5, 0.5]], "relaxed_in": "r²SCAN", "starting_structure": "a calculated one from the Open Quantum Materials Database"}, "ground_state": {"method": "r²SCAN", "program": "dft", "energy_above_hull_meV_per_atom": 35}, "notes_on_the_results": {"notes": ["By their coarse meshes of k-points, the list's energies can be several meV off.", "The crystal lies 35 meV per atom above another structure of this formula, one from the Materials Project in space group Fm-3m.", "Spins are opposed in 1/4 of the Mn–Mn pairs at 2.97 Å and in half at 4.20 Å. The spins form (102) layers 2.1 Å apart, two up and two down.", "This is the lowest state found from nine collinear starts. The list's distances and energies, per Mn, are from rougher runs with fewer k-points, on the structure relaxed from parallel spins. With the two compared states relaxed and with the full k-points, this state lies 32 meV per Mn below parallel spins. The list leaves out further states, from +12.4 up.", "In its magnetic order, a distortion shifts atoms by up to 0.02 Å, which is averaged out in the structure that is given."]}}